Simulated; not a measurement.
{"formula": "ZrTiS4", "space_group": "C2/m", "property": "spin–orbit splittings at the band edges", "method": {"name": "r²SCAN with spin–orbit coupling", "program": "dft", "known_error": "In our tests on 11 semiconductors with no atom heavier than tellurium, r²SCAN's split-off energies were typically 5% under the measured ones (in Carrier and Wei, arXiv:cond-mat/0403409), while its gaps are usually too narrow, and its spin splittings have had only one test against measurement (Sakano et al., arXiv:1205.3005)."}, "notes": ["The bands, and so the gap, were made self-consistent with spin–orbit coupling, with no atom moved.", "The crystal has an inversion, which with time reversal keeps every level twofold, so no band's spins are split.", "Coordinates of k are in the reciprocal axes of the conventional cell."], "caution": "The crystal's structure or ground state is in some doubt; see the notes after the results.", "values": {"r²SCAN_gap_without_the_coupling_eV": 0.58, "r²SCAN_gap_with_the_coupling_eV": 0.57, "valence_top_at": "Γ", "conduction_bottom_at": "zone-boundary point k = (0.5, 0.5, −0.5)", "valence_spin_splitting_meV": 0, "valence_spin_splitting_coefficient_α_eV_Å": 0, "conduction_spin_splitting_meV": 0, "conduction_spin_splitting_coefficient_α_eV_Å": 0}, "structure": {"cell": {"a": 13.111, "b": 3.549, "c": 6.15, "beta": 117.79}, "sites": [["Zr", "2a", 0, 0, 0], ["Ti", "2d", 0, 0.5, 0.5], ["S", "4i", 0.121, 0, 0.7741], ["S", "4i", 0.3758, 0, 0.6961]], "relaxed_in": "r²SCAN+rVV10", "starting_structure": "a calculated one from the Alexandria database"}, "ground_state": {"method": "r²SCAN+rVV10", "program": "dft", "energy_above_hull_meV_per_atom": 24, "magnetic_order": "none"}, "notes_on_the_results": {"notes": ["Without the coupling, neither edge is a threefold level that lies clear of the other bands, so no split-off energy is given.", "The remaining notes are on the crystal's structure and ground state.", "At its size, the gap in r²SCAN+rVV10 is typically 20 to 40% too narrow, by our tests, and can be under half the real one."]}, "run_times": {"this_property": ["r²SCAN single point, 2 runs (6 atoms): 5 s (64 k-points) and 10 s (288 k-points) on 4 vCPUs (AMD EPYC).", "r²SCAN single point with band energies (6 atoms, 200 k-points, bands at 285 k-points): 7 s on 16 vCPUs (AMD EPYC).", "r²SCAN single point with band energies (6 atoms, 200 k-points, bands at 61 k-points): 10 s on 4 vCPUs (AMD EPYC).", "r²SCAN+SOC single point with band energies (6 atoms, 135 k-points, with a search for the band edges over many further k-points): 8 s on 16 vCPUs (AMD EPYC).", "Together these used 5.7 vCPU-minutes."]}}